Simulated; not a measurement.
{"formula": "CuTi2O2(PO4)2", "space_group": "P2_1/c", "property": "band gap", "method": {"name": "HSE06, without phonons or spin–orbit coupling", "program": "dft", "known_error": "In our tests on nine magnetic oxides of copper, HSE06's gap was always wider than the measured one, by 1.4 eV on average."}, "notes": ["Excitations within a partly filled d shell can absorb light far below this gap.", "The remaining notes are on the crystal's structure and ground state.", "r²SCAN can choose the wrong magnetic order, or give one to a crystal that really has none."], "caution": "The crystal's structure or ground state is in some doubt; see the notes after the results.", "values": {"band_gap_eV": 3.96, "gap_type": "direct", "valence_top_at": "Γ", "conduction_bottom_at": "Γ", "least_direct_gap_eV": 3.96, "sizes_of_the_largest_moments_within_atomic_spheres_μB": {"Cu": 0.78}}, "structure": {"cell": {"a": 7.055, "b": 7.845, "c": 7.281, "beta": 119.11}, "sites": [["Cu", "2a", 0, 0, 0], ["Ti", "4e", 0.2626, 0.2184, 0.4644], ["P", "4e", 0.2502, 0.5977, 0.2521], ["O", "4e", 0.0565, 0.7122, 0.1221], ["O", "4e", 0.1843, 0.029, 0.8755], ["O", "4e", 0.2248, 0.1474, 0.2222], ["O", "4e", 0.3126, 0.0096, 0.6142], ["O", "4e", 0.4413, 0.7075, 0.4032]], "relaxed_in": "r²SCAN", "starting_structure": "a calculated one from the Materials Project"}, "ground_state": {"method": "r²SCAN", "program": "dft", "energy_above_hull_meV_per_atom": 0, "band_gap_eV": 1.42, "magnetic_order": "ferromagnetic", "kind_of_order_is_decided_in_this_method": false}, "notes_on_the_results": {"notes": ["Both edges belong to the minority spin.", "The remaining notes are on the crystal's structure and ground state.", "The magnetic order is undecided, since the lowest states are too close to rank with confidence.", "The gap depends on the order: in r²SCAN and on the same k-points, another state, with opposed spins and no net moment, has a gap that is 0.16 eV wider."]}, "run_times": {"this_property": ["HSE06 single point with band energies (30 atoms, 3×3×3 k-mesh, bands at 1 k-point, spin-polarised): 70 s on 16 vCPUs (AMD EPYC)."]}}